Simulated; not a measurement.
{"formula": "CaAg6Zn6", "space_group": "Immm", "property": "orbital make-up of the electronic states", "method": {"name": "r²SCAN, with Löwdin's projections of the states", "program": "our DFT code", "known_error": "In our tests on 61 crystals, our DFT code and VASP agreed within 0.05 eV on a centre and 1 point on a share nine times in ten, but another choice of orbitals often changes a share by 10 to 60% of itself, and typically moves a centre by 0.1 eV, or by 0.3 for an early metal's d and 0.7 for a metal's p."}, "notes": ["Our DFT code projects the states on free atoms' orbitals, made orthogonal by Löwdin's method, and our own script averages over energy, so counts and shares are approximate.", "A shell's centre is the mean energy of the middle 80% of its filled states, over all its element's atoms, and its marks are the means around their 10% and 90% points. Its count includes its share of the bonds, so a formally empty shell has one too.", "In our tests against measurement (in arXiv:1505.05245 and arXiv:2007.11150), r²SCAN put the d states of Zn and Cd 1.6 to 3.2 eV too high.", "Energies are from the Fermi level, and states are counted down to −12 eV, or −17 for Zn 3d. A shell may have gaps between its marks, so its centre is a mean and needn't be a level. Weight in a distant band can pull a mark far out, and the centre too.", "Densities of states are of both spins, and are converged to about 5%, except beside narrow peaks and in dips. Those at the Fermi level are averaged over about 0.1 eV, so beside a steep edge they take in its tail.", "The empty d shell of Ca is projected on for the shares, and not for the counts.", "The d shell of Ca is wide enough to take in part of the neighbours' states, so its weight at the Fermi level can be too high."], "caution": "Some of these results are doubtful; see the notes after them.", "values": {"filled_shells": {"Ag 4d": {"electrons_per_atom": 9.9, "centre_eV": -5.14, "lower_mark_eV": -6.3, "upper_mark_eV": -4.1}, "Zn 3d": {"electrons_per_atom": 10.0, "centre_eV": -7.73, "lower_mark_eV": -8.2, "upper_mark_eV": -7.1}}, "states_at_the_fermi_level_per_eV_per_atom": 0.3, "mean_states_per_eV_per_atom_in_ranges_from_the_fermi_level": {"−1.5 to 0 eV": 0.29, "−0.3 to 0 eV": 0.32, "0 to 0.3 eV": 0.3, "0 to 1.5 eV": 0.3}, "shares_at_the_fermi_level_percent": {"Ca 3d": 11, "Ag 4d": 6, "Zn 3d": 1, "the rest": 82}, "states_at_the_fermi_level_per_eV_per_atom_of_its_element": {"Ca 3d": 0.45, "Ag 4d": 0.038, "Zn 3d": 0.006}}, "structure": {"cell": {"a": 5.136, "b": 9.133, "c": 9.258}, "sites": [["Ca", "2a", 0, 0, 0], ["Ag", "4g", 0, 0.3484, 0], ["Ag", "4h", 0, 0.3014, 0.5], ["Ag", "4i", 0, 0, 0.3482], ["Zn", "4j", 0.5, 0, 0.2292], ["Zn", "8k", 0.25, 0.25, 0.25]], "relaxed_in": "r²SCAN", "starting_structure": "a calculated one from the Open Quantum Materials Database"}, "ground_state": {"method": "r²SCAN", "program": "our DFT code", "energy_above_hull_meV_per_atom": 0, "magnetic_order": "none"}, "notes_on_the_results": {"notes": ["Within 1.5 eV of the Fermi level the density of states, per eV and atom and averaged over about 0.1 eV, is highest (0.38) at +1.25 eV. Within 1.5 eV of the Fermi level it is lowest (0.17) at the upper end of that range.", "The rest of the states lies in shells that aren't named, such as most elements' outer s, or in no orbital, as between the atoms. At the Fermi level it is so large that the named shells are a poor description. Most metals' empty p shells aren't projected on, so their neighbours' counts and shares take in part of that weight."]}, "run_times": {"this_property": ["Our DFT code, r²SCAN single point with density of states, 2 runs (13 atoms, 8×8×8 k-mesh, 15×15×15 k-mesh for the density of states): 72 to 89 s each on 16 vCPUs.", "Of these, the runs added for the analysis of the shells (methods run: r²SCAN) used 24 vCPU-minutes.", "Of these, the runs added for the analysis of the Fermi level (methods run: r²SCAN) used 19 vCPU-minutes.", "A calculation may also rest on runs that weren't added for it."]}}